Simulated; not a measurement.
{"reaction": "[Ru(H₂O)₆]³⁺ + C₃H₃NS ⇌ [Ru(C₃H₃NS)(H₂O)₅]³⁺ + H₂O", "what": "Binding of C₃H₃NS, to give Ru(III) with 1 × thiazole, at a net charge of +3", "ligand": {"name": "thiazole", "as_a_neutral_molecule": "C₃H₃NS", "SMILES_without_its_movable_protons,_and_with_its_donors_numbered": "c1c[n:1]cs1"}, "about": "An equilibrium in water at 25 °C and infinite dilution, of the sort that decides what wet etches, cleans and polishes dissolve and keep in solution. A complex here has one central atom, and is given in its lowest form found, with whatever number of bound waters that has. Ions and ligands are crossed to fill series, so many of these species would really precipitate, polymerise or react further, or form too slowly to be seen, and none of that is considered.", "series": ["Binding of C₃H₃NS, to give M(III) with 1 × thiazole, at a net charge of +3", "Binding of L, with a charge of 0, to give Ru(III) with 1 × L, at a net charge of +3", "Binding of C₃H₃NS, to give Ru(III) with n × thiazole, at a net charge of +3"], "method": {"solvent": "There are two models of the water, both inside a continuum. The fuller one gives each solute 12 explicit outer waters, beyond any that are bound to its centre. The other has no outer waters. The continuum has no hydrogen bonds, and hydrates small or highly charged ions too weakly, so without outer waters a reaction that neutralises charge is often too favourable by many powers of ten.", "structures": "The learned potential OrbMol-v2, with a cheap continuum and corrections from DFT, searched the number of bound waters, the donors, the protons' places, the shape and the conformation. The lowest forms were then relaxed in B3LYP-D4 by PySCF, in C-PCM water with SMD's radii, with def2-SVP on H to F, def2-TZVP on heavier atoms (less the main groups' f functions), and diffuse functions on N, chalcogens and halogens. They were ranked by their free energy in ωB97M-V, the main method, less 8 kJ/mol for each bound water, which is our estimate of its gain from outer waters. The lowest was given outer waters, as were any close second and any likely form with one or two more bound waters, which may last only among outer ones. The lowest of those was then taken, by that method and the potential's vibrations, or by DFT's own where those were in doubt. It's used in every method. The model with no outer waters uses the form from which that cluster was begun, which needn't be its own lowest. Except under its clusters, a species is described below as it is with no outer waters.", "outer_waters": "The learned potential searched about 250 arrangements of the outer waters on that form, and B3LYP-D4 relaxed the whole of the likeliest cluster in which the solute keeps its protons and ligands. Its vibrations are from one-sided differences of DFT's forces, less the potential's estimate of their anharmonic error. A solute X has the chemical potential of X(H₂O)₁₂, less that of (H₂O)₁₂ at a twelfth of the liquid's concentration. One minimum so stands for the liquid's many arrangements. Bound waters may come off as it relaxes, which leaves more than 12 outer ones, and those further ones are subtracted at water's own chemical potential. The solute's conformation isn't searched again among the waters, so it may keep an inner hydrogen bond that they would really open. A free ligand, or an ion with only water's ligands, usually has the mean of two or three independent searches. Any CCSD(T) value with outer waters is ωB97M-V's, plus what CCSD(T) changes in the reaction without them, in which each proton is for this counted as H₃O⁺ less H₂O. There is none if a species has another form among the waters.", "free_energies": "All methods share the terms for nuclear motion: a rigid rotor with B3LYP-D4's unscaled harmonic vibrations, from differences of its forces, with Grimme's free-rotor entropy for modes under about 100 cm⁻¹. Small imaginary wavenumbers, which waters' nearly free turns often give, count as real. The terms include the spin's multiplicity and the symmetry number, which for a complex and its clusters is that of its donors on the nearest ideal polyhedron, halved if it's chiral and its ligand isn't. A linear complex has the whole molecule's, if that is larger. Other forms, conformers and orbital degeneracy aren't counted. Solutes are at 1 mol/L, and water is the pure liquid.", "energies": "Final energies are single points by PySCF, in the def2-TZVPD basis with density fitting, in SMD's continuum of water at 25 °C, with SMD18's radii for Br and I and at least 2 Å for each metal. Elements past Kr have def2's scalar-relativistic core potentials, and there is no other relativity, no spin–orbit coupling and no counterpoise correction. The second continuum is C-PCM, with 1.2 times the van der Waals radii (1.32 Å for H, and at least 2.4 Å for metals) and no surface tensions. The values in a vacuum are on the same structures. There most ions with two or more negative charges don't bind their last electrons, which only the basis holds in. Open shells are unrestricted. Several fillings of the centre's open shell were tried where its levels lie close.", "water": "With outer waters, a water molecule's chemical potential is the step from (H₂O)₁₂ to (H₂O)₁₃, by the means of about 16 searches of each. Without them, it's that of one molecule in the continuum, at 55.34 mol/L.", "properties": "Charges, spins and Wiberg's bond orders are of ωB97M-V's orbitals in SMD, in intrinsic atomic orbitals that are built on the free atoms' Hartree–Fock orbitals. The frontier levels are that calculation's too, where the lowest empty one is often a diffuse state, and the dipole is about the centre of mass.", "tests": "Of 464 species that were searched again with twice the starts, 13 came out over 14 kJ/mol lower with outer waters, which is 2.5 powers of ten in a constant, and 13 as much higher. The largest fall was 25 kJ/mol. Of 925 searches of outer waters on ions that had several, 1 ended over 25 kJ/mol above their middle one, or the lower of two. Such a stray is left out, but wouldn't be noticed in a complex with a ligand, which nearly always has only one. In 189 reactions with no outer waters, ωB97M-V/def2-QZVPPD was 2.9 kJ/mol from the main method on average (4.2% of their free energies' mean size). In 189 reactions with no outer waters, ωB97M-V by Psi4 was 0.9 kJ/mol from the main method on average (1.3% of their free energies' mean size).", "runs": "The runs below include those on rival forms, whose warnings needn't apply to the forms that are used."}, "results": [{"model": "with 12 outer waters", "equation": "[Ru(H₂O)₆]³⁺ + C₃H₃NS ⇌ [Ru(C₃H₃NS)(H₂O)₅]³⁺ + H₂O", "known_error": "Against 553 binding constants that were measured, or follow from measured constants, ωB97M-V's values with 12 outer waters were 2.5 powers of ten off on average (50% of their mean size), with a mean error of +1.8. The other methods' average misses were: PBE0-D3(BJ) 3.3, r²SCAN-D4 2.9, CCSD(T) 2.5 (on 131). Between like-charged cases that differ only in the ion or the ligand, the 2741 changes were off by 67% of their measured mean size, and 92% of the 1754 of a power of ten or more had the right sign. Within one oxidation state, the 2708 changes were off by 67% of their measured mean size, and 92% of the 1736 of a power of ten or more had the right sign. The check of ωB97M-V, whose marks were 2 powers of ten, 50% and 85%, was missed. For the 270 with a ligand that we class, like this one, as binding by one donor, the mean error was +0.3, with a standard deviation of 1.9. Too few have this case's charges or this ion or this ligand to give an error for those.", "scatter": "Independent searches of one solute's outer waters scatter by about 6 kJ/mol, which here is a standard deviation of about 1.3 in the value.", "log₁₀ K of binding": {"ωB97M-V": 7.9, "PBE0-D3(BJ)": 8.0, "r²SCAN-D4": 7.3}, "agreement": "The 3 methods agree in sign, and span 0.7, or 9% of ωB97M-V's value. They share the structures and the model of the water, whose errors aren't in that spread."}, {"model": "with no outer waters", "equation": "[Ru(H₂O)₆]³⁺ + C₃H₃NS ⇌ [Ru(C₃H₃NS)(H₂O)₅]³⁺ + H₂O", "known_error": "Against 553 binding constants that were measured, or follow from measured constants, ωB97M-V's values with no outer waters were 9.3 powers of ten off on average (185% of their mean size), with a mean error of +9.3. The other methods' average misses were: PBE0-D3(BJ) 10.0, r²SCAN-D4 10.1, LC-ωPBE-D3(BJ) 10.4, CCSD(T) 9.1 (on 188). Between like-charged cases that differ only in the ion or the ligand, the 2741 changes were off by 121% of their measured mean size, and 93% of the 1754 of a power of ten or more had the right sign. Within one oxidation state, the 2708 changes were off by 120% of their measured mean size, and 93% of the 1736 of a power of ten or more had the right sign. The check of ωB97M-V, whose marks were 2 powers of ten, 50% and 85%, was missed. For the 270 with a ligand that we class, like this one, as binding by one donor, the mean error was +6.9, with a standard deviation of 5.1. Too few have this case's charges or this ion or this ligand to give an error for those.", "log₁₀ K of binding": {"ωB97M-V": 7.2, "PBE0-D3(BJ)": 8.0, "r²SCAN-D4": 7.7, "LC-ωPBE-D3(BJ)": 8.5}, "agreement": "The 4 methods agree in sign, and span 1.3, or 18% of ωB97M-V's value. They share the structures and the model of the water, whose errors aren't in that spread.", "in_another_continuum": {"ωB97M-V in C-PCM": 10.8}}], "free_energy's_parts_kJ_per_mol": {"ωB97M-V energy in a vacuum": -217.5, "ωB97M-V SMD solvation": 163.7, "B3LYP-D4 nuclear motion, with spin and symmetry": 12.9, "total with no outer waters": -40.9, "ωB97M-V change to the model with outer waters": -4.0, "total with 12 outer waters": -44.9}, "species": [{"species": "[Ru(H₂O)₆]³⁺", "spin": "doublet", "spins_tried": ["doublet"], "ωB97M-V_⟨S²⟩": 0.752, "coordination_number": 6, "shape": "octahedral", "bonds_to_the_centre": [{"donor": "H₂O", "B3LYP-D4_lengths_Å": [2.025, 2.026, 2.033, 2.034, 2.084, 2.084], "ωB97M-V_bond_orders": [0.41, 0.41, 0.41, 0.41, 0.35, 0.35]}], "ωB97M-V_charges_e": {"Ru": 1.47, "H₂O, on average": 0.26}, "ωB97M-V_spin_on_the_centre": 0.92, "most_positive_proton": {"on": "O", "ωB97M-V_charge_e": 0.459, "B3LYP-D4_bond_length_Å": 0.975}, "ωB97M-V_levels_eV": {"highest filled": -10.667, "lowest empty": -1.834}, "ωB97M-V_dipole_D": 0.03, "ωB97M-V_SMD_solvation_energy_kJ_per_mol": -1990.6, "B3LYP-D4_zero_point_energy_kJ_per_mol": 409.2, "symmetry_number": 24, "searched": {"relaxations by the learned potential": 396, "constitutions ranked by DFT": 6, "forms that DFT began to relax": 10}, "its_clusters_with_outer_waters": [{"hydrogen_bonds_given_to_the_outer_waters": 12, "hydrogen_bonds_taken_from_them": 2, "ωB97M-V_charge_on_them_e": 0.99, "B3LYP-D4_bonds_to_the_centre_Å": {"H₂O": [2.018, 2.02, 2.039, 2.05, 2.105, 2.11]}, "ωB97M-V_chemical_potential_less_that_with_no_outer_waters_kJ_per_mol": -108.7}, {"hydrogen_bonds_given_to_the_outer_waters": 12, "hydrogen_bonds_taken_from_them": 2, "ωB97M-V_charge_on_them_e": 0.98, "B3LYP-D4_bonds_to_the_centre_Å": {"H₂O": [2.026, 2.027, 2.041, 2.057, 2.096, 2.103]}, "ωB97M-V_chemical_potential_less_that_with_no_outer_waters_kJ_per_mol": -104.3}, {"hydrogen_bonds_given_to_the_outer_waters": 12, "hydrogen_bonds_taken_from_them": 2, "ωB97M-V_charge_on_them_e": 1.02, "B3LYP-D4_bonds_to_the_centre_Å": {"H₂O": [2.021, 2.027, 2.031, 2.058, 2.094, 2.121]}, "ωB97M-V_chemical_potential_less_that_with_no_outer_waters_kJ_per_mol": -104.6}]}, {"species": "C₃H₃NS", "spin": "singlet", "ωB97M-V_most_negative_donor's_charge_e": -0.42, "ωB97M-V_levels_eV": {"highest filled": -9.382, "lowest empty": 1.013}, "ωB97M-V_dipole_D": 2.37, "ωB97M-V_SMD_solvation_energy_kJ_per_mol": -18.1, "B3LYP-D4_zero_point_energy_kJ_per_mol": 144.3, "symmetry_number": 1, "searched": {"relaxations by the learned potential": 88, "constitutions ranked by DFT": 1, "forms that DFT began to relax": 1}, "its_clusters_with_outer_waters": [{"hydrogen_bonds_given_to_the_outer_waters": 0, "hydrogen_bonds_taken_from_them": 2, "ωB97M-V_charge_on_them_e": -0.11, "ωB97M-V_chemical_potential_less_that_with_no_outer_waters_kJ_per_mol": 28.2}, {"hydrogen_bonds_given_to_the_outer_waters": 0, "hydrogen_bonds_taken_from_them": 1, "ωB97M-V_charge_on_them_e": -0.1, "ωB97M-V_chemical_potential_less_that_with_no_outer_waters_kJ_per_mol": 24.1}, {"hydrogen_bonds_given_to_the_outer_waters": 0, "hydrogen_bonds_taken_from_them": 1, "ωB97M-V_charge_on_them_e": -0.09, "ωB97M-V_chemical_potential_less_that_with_no_outer_waters_kJ_per_mol": 25.8}]}, {"species": "[Ru(C₃H₃NS)(H₂O)₅]³⁺", "spin": "doublet", "spins_tried": ["doublet"], "ωB97M-V_⟨S²⟩": 0.753, "coordination_number": 6, "shape": "octahedral", "opposite_each_other": ["H₂O and H₂O", "H₂O and H₂O", "H₂O and ring N of C₃H₃NS"], "bonds_to_the_centre": [{"donor": "ring N of C₃H₃NS", "B3LYP-D4_lengths_Å": [2.026], "ωB97M-V_bond_orders": [0.51]}, {"donor": "H₂O", "B3LYP-D4_lengths_Å": [2.027, 2.028, 2.072, 2.091, 2.095], "ωB97M-V_bond_orders": [0.41, 0.41, 0.34, 0.34, 0.34]}], "ωB97M-V_charges_e": {"Ru": 1.41, "C₃H₃NS": 0.37, "H₂O, on average": 0.25}, "ωB97M-V_spin_on_the_centre": 0.92, "most_positive_proton": {"on": "O", "ωB97M-V_charge_e": 0.459, "B3LYP-D4_bond_length_Å": 0.975}, "ωB97M-V_levels_eV": {"highest filled": -10.226, "lowest empty": -2.012}, "ωB97M-V_dipole_D": 15.5, "ωB97M-V_SMD_solvation_energy_kJ_per_mol": -1814.2, "B3LYP-D4_zero_point_energy_kJ_per_mol": 492.2, "symmetry_number": 4, "searched": {"relaxations by the learned potential": 396, "constitutions ranked by DFT": 4, "forms that DFT began to relax": 10}, "B3LYP-D4_harmonic_wavenumbers_cm⁻¹": "41 67 79 107 131 141 156 172 173 190 199 213 220 228 240 280 283 294 383 412 423 440 453 473 486 499 514 634 647 648 654 738 784 787 812 828 843 889 898 908 919 945 1085 1126 1262 1359 1431 1561 1591 1594 1608 1628 1653 3258 3260 3274 3688 3692 3702 3705 3708 3770 3771 3774 3774 3782", "B3LYP-D4_atoms_Å": "Ru 0.000 0.000 0.000; C 0.538 2.729 3.194; C 0.265 2.322 1.924; N 0.337 0.949 1.758; C 0.659 0.316 2.878; S 0.896 1.366 4.184; H 0.550 3.743 3.592; H 0.005 2.956 1.079; H 0.768 -0.766 2.953; O 0.673 1.678 -1.058; O -0.676 -1.677 1.050; O -0.331 -0.980 -1.795; O -1.869 0.784 -0.037; O 1.876 -0.768 0.065; H 0.638 1.579 -2.026; H 1.588 1.944 -0.855; H -0.841 -2.458 0.490; H -1.497 -1.537 1.555; H -0.923 -1.754 -1.795; H -0.548 -0.448 -2.581; H -2.623 0.174 0.056; H -2.084 1.431 -0.733; H 2.495 -0.526 -0.647; H 1.977 -1.721 0.244", "its_clusters_with_outer_waters": [{"hydrogen_bonds_given_to_the_outer_waters": 10, "hydrogen_bonds_taken_from_them": 0, "ωB97M-V_charge_on_them_e": 0.93, "B3LYP-D4_bonds_to_the_centre_Å": {"ring N of C₃H₃NS": [2.043], "H₂O": [2.03, 2.035, 2.057, 2.088, 2.098]}, "ωB97M-V_chemical_potential_less_that_with_no_outer_waters_kJ_per_mol": -92.9}], "the_first_cluster's_B3LYP-D4_atoms_Å": "Ru 0.000 0.000 0.000; C -0.228 3.841 1.808; C -0.386 2.891 0.844; N 0.070 1.641 1.216; C 0.573 1.627 2.438; S 0.516 3.146 3.197; H -0.503 4.894 1.774; H -0.824 3.035 -0.142; H 0.984 0.738 2.913; O 0.497 1.195 -1.638; O -0.411 -1.136 1.715; O -0.067 -1.654 -1.222; O -1.993 0.321 -0.258; O 1.997 -0.296 0.221; H -0.227 1.580 -2.213; H 1.187 0.764 -2.195; H -0.080 -2.074 1.704; H -1.394 -1.196 1.853; H -0.565 -2.464 -0.918; H -0.286 -1.506 -2.179; H -2.561 -0.167 0.408; H -2.365 0.180 -1.177; H 2.431 -0.330 -0.673; H 2.304 -1.118 0.746; O -3.078 -1.098 1.656; H -3.668 -0.741 2.365; H -3.454 -1.953 1.346; O 2.691 -0.195 -2.375; H 2.645 -1.031 -2.864; H 3.524 0.254 -2.667; O -1.320 -3.868 -0.448; H -2.255 -3.781 -0.134; H -1.318 -4.581 -1.104; O -1.446 2.331 -3.020; H -2.113 1.608 -3.059; H -1.231 2.534 -3.944; O 4.950 1.143 -3.068; H 5.763 0.626 -2.949; H 4.978 1.430 -3.995; O 2.826 -2.407 1.428; H 3.408 -2.815 0.744; H 2.036 -2.989 1.491; O -0.736 -1.297 -3.804; H -0.183 -0.672 -4.301; H -0.758 -2.106 -4.340; O -4.607 -0.009 3.630; H -4.654 -0.555 4.431; H -5.534 0.145 3.386; O 0.399 -3.699 1.634; H 0.149 -4.245 2.395; H -0.206 -3.953 0.894; O -2.876 0.019 -2.731; H -2.251 -0.570 -3.214; H -3.774 -0.279 -2.940; O -3.841 -3.514 0.566; H -4.102 -4.214 1.187; H -4.569 -3.464 -0.076; O 4.463 -3.346 -0.582; H 5.099 -4.031 -0.324; H 3.954 -3.748 -1.305"}], "run_times": ["a search by a learned potential (OrbMol-v2, with a cheap continuum), with single points by B3LYP-D4 in C-PCM water in PySCF, 6 runs (3 to 24 atoms): 18 to 360 s each on 8 vCPUs (AMD EPYC, Intel Xeon).", "relaxation of the likeliest forms by B3LYP-D4 in C-PCM water, in PySCF, 2 runs (19 atoms): 747 to 863 s each on 8 vCPUs (AMD EPYC).", "a search by a learned potential (OrbMol-v2, with a cheap continuum), with single points and forces by B3LYP-D4 in C-PCM water in PySCF, 2 runs (19 to 24 atoms): 160 to 435 s each on 8 vCPUs (AMD EPYC, Intel Xeon).", "relaxation of the likeliest forms by B3LYP-D4 in C-PCM water, in PySCF, 2 runs (3 to 8 atoms): 17 to 32 s each on 4 vCPUs (AMD EPYC).", "vibrations by B3LYP-D4 in C-PCM water, in PySCF, 2 runs (3 to 8 atoms): 5 to 63 s each on 4 vCPUs (AMD EPYC).", "def2-TZVPD single points in PySCF, in four functionals in SMD water, and in ωB97M-V also in C-PCM and a vacuum, 10 runs (3 to 24 atoms): 11 to 1,394 s each on 4 vCPUs (AMD EPYC, Intel Xeon).", "vibrations by B3LYP-D4 in C-PCM water, in PySCF, 2 runs (19 to 24 atoms): 388 to 1,040 s each on 16 vCPUs (AMD EPYC).", "a search of outer waters by a learned potential (OrbMol-v2, with a cheap continuum), 7 runs (44 to 60 atoms): 746 to 1,556 s each on 32 vCPUs (AMD EPYC).", "relaxation with outer waters by B3LYP-D4 in C-PCM water, in PySCF, 6 runs (44 to 55 atoms): 429 to 1,447 s each on 16 vCPUs (AMD EPYC, Intel Xeon).", "vibrations with outer waters by B3LYP-D4 in C-PCM water, in PySCF, 17 runs (44 to 60 atoms): 1,244 to 2,294 s each on 32 vCPUs (AMD EPYC, Intel Xeon).", "def2-TZVPD single points in PySCF, in three functionals in SMD water, 6 runs (44 to 55 atoms): 458 to 2,246 s each on 16 vCPUs (AMD EPYC, Intel Xeon).", "relaxation of the likeliest forms by B3LYP-D4 in C-PCM water, in PySCF, 2 runs (24 atoms): 1,110 to 1,705 s each on 16 vCPUs (AMD EPYC).", "relaxation with outer waters by B3LYP-D4 in C-PCM water, in PySCF (60 atoms): 2,240 s on 32 vCPUs (Intel Xeon).", "def2-TZVPD single points in PySCF, in three functionals in SMD water (60 atoms): 2,249 s on 32 vCPUs (AMD EPYC)."]}